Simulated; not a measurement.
{"formula": "Sr3InCrO6", "space_group": "R-3c", "property": "vacancy", "of": {"defect": "O vacancy", "charge": 0}, "method": {"name": "r²SCAN+U (U = 1 eV on Cr) supercell, relaxed in a fixed cell", "program": "dft", "known_error": ""}, "notes": ["It is in an antiferromagnetic supercell of 88 atoms that repeats every 11.2 Å.", "With a U, the energy of elemental O has a shift that is fitted to measured formation enthalpies.", "In the compound the chemical potential of O is at most its element's, and wherever it is lower, the vacancy costs less by as much.", "Only the neutral defect was calculated, though in a crystal with a gap a charged one may cost less.", "The remaining notes are on the crystal's structure and ground state.", "In our tests on oxides, the gap in r²SCAN with a U missed measured ones by 0.5 eV on average, and was about as often too wide as too narrow.", "r²SCAN+U can choose the wrong magnetic order, or give one to a crystal that really has none."], "caution": "Some of these results are doubtful; see the notes after them.", "structure": {"cell": {"a": 9.693, "c": 11.171}, "sites": [["Sr", "18e", 0.366, 0, 0.25], ["In", "6a", 0, 0, 0.25], ["Cr", "6b", 0, 0, 0], ["O", "36f", 0.0206, 0.1728, 0.3886]], "relaxed_in": "r²SCAN+U (U = 1 eV on Cr)", "starting_structure": "a calculated one from the Materials Cloud three-dimensional crystals database, as copied in the data set Massive Atomic Diversity"}, "values": {"formation_energy_with_its_atom_put_in_its_element_eV": 5.28, "element_as": "O₂'s fitted energy", "change_of_net_moment_muB": 0.0}, "ground_state": {"method": "r²SCAN+U", "program": "dft", "energy_above_hull_meV_per_atom": 0, "magnetic_order": "antiferromagnetic"}, "notes_on_the_results": {"notes": ["Relaxing moves the nearest atoms: 1 Cr by 0.05 Å outwards; 1 In by 0.19 Å inwards.", "The crystal's gap in r²SCAN+U is 2.64 eV, and the vacancy leaves 2.0 electrons in it, about 0.7 eV above the valence band. Further filled levels lie up to about 0.1 eV above the valence band.", "Taken as a simple anion's, the vacancy frees two electrons. A U can hold them on single atoms, so relaxations were started with them on chosen atoms, and with none chosen. In the lowest, no single atom with a U takes up much of them. Every start ended in that state. Other placements may be lower.", "A learned potential (PET-OMat) gave DFT its first guess, and found no other low minimum by pushing the atoms around this vacancy."]}, "run_times": {"this_property": ["The learned potential PET-OMat, relaxations of a supercell with a vacancy (87 atoms, 1 defect position): 47 s on 16 vCPUs (AMD EPYC).", "r²SCAN+U relaxation in a fixed cell, 4 runs (4 k-points, spin-polarised): from 53 s (88 atoms, 4 steps) to 2.0 min (87 atoms, 7 steps) on 16 vCPUs (AMD EPYC), summing to 5.5 min.", "r²SCAN+U single point (22 atoms, 16 k-points, spin-polarised): 16 s on 4 vCPUs (AMD EPYC).", "r²SCAN+U single point, 2 runs (spin-polarised): 12 s (22 atoms, 108 k-points) and 3.2 min (87 atoms, 3×3×3 k-mesh) on 16 vCPUs (AMD EPYC).", "Together these used 2.6 vCPU-hours.", "Its runs, timed or not, include those on the perfect crystal, but not any shared ones behind its element's energy."]}}